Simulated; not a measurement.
{"property": "core-level binding energies and their shifts (XPS)", "surface": "bare Ru(0001)", "species": "SiH2Cl2 (dichlorosilane), after a reaction on the surface. It is split into Cl2Si (bonded to the surface's Ru) and 2 × H (bonded to the surface's Ru). Within the adsorbate 2 Si–H bonds opened.", "structure_from": "r²SCAN+rVV10 in our DFT code relaxed it, after a search with a learned potential. That search was for the whole adsorbate and met this product on the way, so other products may lie lower, and the barrier to it wasn't calculated. In that functional it lies at -3.57 eV from the clean slab and the free adsorbate.", "series": ["Core levels of the products of the adsorption of the chlorosilanes on bare Ru(0001), changing the number of Cl", "Core levels of the products of the adsorption of the disubstituted silanes, SiH2X2, on bare Ru(0001), changing the group X", "Core levels of the products of the adsorption of SiH2Cl2 on the close-packed faces of bare metals, changing the metal", "Core levels of the products of the adsorption of SiH2Cl2 on the metals, nitrides and oxides that meet in selective deposition, changing the surface", "Core levels of the products of the adsorption of SiH2Cl2 on Ru(0001), changing how the surface is ended"], "slab": "The slab was cut from the bulk crystal, with 4 atomic layers. The lowest 2 are held at the bulk's places. Here its cell has 64 Ru, Si, 2 H and 2 Cl in all, on 1.01 nm², which makes 0.99 of the added species per nm².", "definition": "A binding energy is the energy that takes one electron out of that atom's core shell, with the other electrons relaxed and the nuclei held, as in the main line of an X-ray photoelectron spectrum (XPS). It counts from the Fermi level. For a shift from a gas, the clean face's work function is added. A shift is this line less the other, so that a positive one is a higher binding energy. Its initial-state part is the change in the depth of the shell's Kohn–Sham level without a hole, and its final-state part is the rest, which is negative where the hole is better screened. Satellites, multiplets and vibrations are left out.", "method": "Plane-wave PAW DFT in VASP 6.6.1, in r²SCAN, RPBE and PBEsol, all on that one structure, with a cutoff of 450 eV, real-space projectors, Gaussian smearing of 0.15 eV, a shifted 3×3 mesh, and the Coulomb kernel cut off across the vacuum. The PAW files are Ru, Si_GW, H and Cl_GW. Each energy is the difference of two self-consistent total energies, with and without the hole (ΔSCF). The hole is spherical and has no spin, and the rest of the core is frozen. The runs have no spin. The electron goes to the Fermi level. Our own classical correction, for a charge and its mirror image with the calculated dipole, takes out the repulsion of the hole's periodic images. Charges are Bader's, from critic2, and count the hole's own. They're only a rough guide to a shift, since a hole makes its atom's basin swell, and the border between two atoms of one element moves easily. So a species' gain of Bader electrons overstates what the hole draws from the slab, most of all where its atom is bonded to the surface. A bond here is a distance within about 0.4 Å of the sum of two covalent radii. For H that is 0.3 Å, so a line's fragment may be named without an H that bridges to the surface.", "scale": "The calculation gives only differences, so each functional is made to match one measured line of each element, which no shift depends on: Si 2p3/2 at 107.1 eV in SiH4 gas (our estimate from the 107.3 eV that Ozaki et al., 2016 give for Si 2p, which we take for the doublet's centre); Cl 2p3/2 at 207.39 eV in HCl gas (as given by Beach, 1985); Ru 3d5/2 at 280 eV from the Fermi level in ruthenium (as given by the X-Ray Data Booklet).", "known_errors": "Our lab check was on faces of metals, clean and with atoms or small molecules. r²SCAN missed 19 measured shifts of the substrate's own top atoms by 0.07 eV on average, or 20% of their mean size (RPBE by 0.06 eV and PBEsol by 0.06 eV), and by 0.1 at most, and had the right sign in 15 of the 15 of 0.2 eV or more. It missed 34 binding energies by 0.20 eV on average, or 0.05% (RPBE by 0.26 eV and PBEsol by 0.27 eV), and by 0.7 at most. In a change of those from one species or surface to another it missed by 0.29 eV, or 23% of the changes' mean size. That met our own marks. It had no case like this one, with such a species on this sort of substrate, so these values' errors may be larger. On the molecules by which we chose the PAW files, r²SCAN's shifts differed on average from those of all-electron PySCF, whose whole core relaxes, by 0.18 eV for Si (7%; 6 molecules; 0.11 eV in the final-state part alone), 0.09 eV for Cl (3%; 7 molecules; 0.03 eV in the final-state part alone) and 0.34 eV for Ru (5%; 3 molecules; 0.07 eV in the final-state part alone). In tests on Al, Cu or Ru, a line moved by 0.02 eV on average and 0.07 at most with the holes twice as far apart, at the same coverage (6 holes, in PBEsol); by 0.01 eV on average and 0.02 at most with a finer k-mesh (6 holes, in PBEsol); by 0.04 eV on average and 0.14 at most with a cutoff of 600 eV and exact projectors (6 holes, in r²SCAN). At the top of a tall species the holes' distance moved one by 0.11 eV. No thicker slab of a metal was tested. No shift of a surface species from a free molecule was checked against measurements, and such a one also has the error of the face's vacuum level. The lines are for this coverage, and include the field of the species in the other cells. In three PBEsol tests outside metals, a quarter of the coverage moved a line by 0.14 to 0.37 eV, or 14 to 27% of the species' change to the vacuum level. A line also depends on its structure: bonds 0.02 Å shorter moved one molecule's Hf 4f by 0.22 eV.", "substrate": {"about": "Its own lines are of a hole in a supercell of 96 atoms of the bulk crystal, at the slab's calculated lattice. The scales' crystals have lattices of their own, so even a pure metal's line can differ a little from the one that sets its scale.", "binding_energy_eV": {"Ru 3d5/2": {"r²SCAN": 279.99, "RPBE": 280.0, "PBEsol": 279.99}}, "clean_face's_work_function_eV": {"r²SCAN": 5.05, "RPBE": 4.87, "PBEsol": 5.17}, "work_function_with_the_species_in_r²SCAN_eV": 5.16}, "lines": [{"line": "Si 2p3/2", "atom": "Si1", "which_is": "Si in Cl2Si, bonded to 2 Cl, and to 3 Ru of the surface", "atoms_like_it_with_itself": 1, "bond_lengths_ang": {"Cl": [2.05, 2.2], "surface Ru": [2.32, 2.32, 2.76]}, "height_over_the_clean_face's_outermost_heavy_atom_ang": 1.9, "binding_energy_eV": {"r²SCAN": 100.2, "RPBE": 100.2, "PBEsol": 100.27}, "shifts": [{"from": "free SiH2Cl2's Si bonded to 2 H and 2 Cl", "eV": {"r²SCAN": -3.6, "RPBE": -3.62, "PBEsol": -3.29}, "initial-state_part_in_r²SCAN_eV": -0.01, "final-state_part_in_r²SCAN_eV": -3.59}], "in_r²SCAN": {"bader_charge_without_and_with_the_hole_e": [1.67, 0.76], "species'_gain_of_bader_electrons_with_the_hole": 1.48, "correction_for_the_hole's_images_already_included_eV": 0.0}}, {"line": "Cl 2p3/2", "atom": "Cl2", "which_is": "Cl in Cl2Si, bonded to Si, and to Ru of the surface", "atoms_like_it_with_itself": 1, "bond_lengths_ang": {"Si": [2.2], "surface Ru": [2.52]}, "height_over_the_clean_face's_outermost_heavy_atom_ang": 2.6, "binding_energy_eV": {"r²SCAN": 198.86, "RPBE": 198.88, "PBEsol": 198.87}, "shifts": [{"from": "free SiH2Cl2's Cl bonded to Si", "eV": {"r²SCAN": -2.54, "RPBE": -2.64, "PBEsol": -2.41}, "initial-state_part_in_r²SCAN_eV": 0.69, "final-state_part_in_r²SCAN_eV": -3.23}], "in_r²SCAN": {"bader_charge_without_and_with_the_hole_e": [-0.67, -0.09], "species'_gain_of_bader_electrons_with_the_hole": 0.72, "correction_for_the_hole's_images_already_included_eV": -0.02}}, {"line": "Cl 2p3/2", "atom": "Cl3", "which_is": "Cl in Cl2Si, bonded to Si", "atoms_like_it_with_itself": 1, "bond_lengths_ang": {"Si": [2.05]}, "height_over_the_clean_face's_outermost_heavy_atom_ang": 3.7, "binding_energy_eV": {"r²SCAN": 198.9, "RPBE": 198.91, "PBEsol": 198.86}, "shifts": [{"from": "free SiH2Cl2's Cl bonded to Si", "eV": {"r²SCAN": -2.5, "RPBE": -2.6, "PBEsol": -2.42}, "initial-state_part_in_r²SCAN_eV": 0.05, "final-state_part_in_r²SCAN_eV": -2.55}], "in_r²SCAN": {"bader_charge_without_and_with_the_hole_e": [-0.74, -0.06], "species'_gain_of_bader_electrons_with_the_hole": 0.79, "correction_for_the_hole's_images_already_included_eV": -0.09}}, {"line": "Ru 3d5/2", "atom": "Ru4", "which_is": "surface Ru bonded to H and 9 Ru, and to Si of the species", "atoms_like_it_with_itself": 2, "bond_lengths_ang": {"H": [1.8], "Ru": "2.64 to 2.79", "species Si": [2.32]}, "height_over_the_clean_face's_outermost_heavy_atom_ang": 0.1, "binding_energy_eV": {"r²SCAN": 279.64, "RPBE": 279.65, "PBEsol": 279.63}, "shifts": [{"from": "the substrate's own line", "eV": {"r²SCAN": -0.35, "RPBE": -0.34, "PBEsol": -0.36}, "initial-state_part_in_r²SCAN_eV": -0.4, "final-state_part_in_r²SCAN_eV": 0.05}], "in_r²SCAN": {"bader_charge_without_and_with_the_hole_e": [-0.23, -0.51], "correction_for_the_hole's_images_already_included_eV": 0.0}}, {"line": "Ru 3d5/2", "atom": "Ru5", "which_is": "surface Ru bonded to H and 9 Ru", "atoms_like_it_with_itself": 4, "bond_lengths_ang": {"H": [1.97], "Ru": "2.57 to 2.72"}, "height_over_the_clean_face's_outermost_heavy_atom_ang": 0.0, "binding_energy_eV": {"r²SCAN": 279.68, "RPBE": 279.69, "PBEsol": 279.7}, "shifts": [{"from": "the substrate's own line", "eV": {"r²SCAN": -0.31, "RPBE": -0.31, "PBEsol": -0.29}, "initial-state_part_in_r²SCAN_eV": -0.23, "final-state_part_in_r²SCAN_eV": -0.08}], "in_r²SCAN": {"bader_charge_without_and_with_the_hole_e": [0.02, -0.26], "correction_for_the_hole's_images_already_included_eV": 0.0}}, {"line": "Ru 3d5/2", "atom": "Ru6", "which_is": "surface Ru bonded to 9 Ru, and to Cl and Si of the species", "atoms_like_it_with_itself": 1, "bond_lengths_ang": {"Ru": "2.59 to 2.77", "species Cl": [2.52], "species Si": [2.76]}, "height_over_the_clean_face's_outermost_heavy_atom_ang": 0.0, "binding_energy_eV": {"r²SCAN": 279.76, "RPBE": 279.77, "PBEsol": 279.79}, "shifts": [{"from": "the substrate's own line", "eV": {"r²SCAN": -0.24, "RPBE": -0.23, "PBEsol": -0.2}, "initial-state_part_in_r²SCAN_eV": -0.19, "final-state_part_in_r²SCAN_eV": -0.05}], "in_r²SCAN": {"bader_charge_without_and_with_the_hole_e": [0.07, -0.21], "correction_for_the_hole's_images_already_included_eV": 0.0}}], "agreement_of_the_functionals": {"shifts_whose_sign_they_agree_on": 6, "shifts_whose_sign_they_disagree_on": 0, "their_mean_span": "0.14 eV, or 9% of the shifts' mean size"}, "clean_face's_top_atoms'_binding_energies_in_r²SCAN_eV": ["Ru bonded to 9 Ru, 0.0 Å deep: 279.65", "Ru bonded to 12 Ru, 2.0 Å deep: 280.16"], "structure": {"about": "In Å, with z along the outward normal. The atoms with lines are numbered, and the rest of the species and the slab's nearest atoms follow.", "cell_ang": [[10.788, 0.0, 0.0], [-5.394, 9.343, 0.0], [0.0, 0.0, 21.0]], "atoms": ["Si1 0.00 0.00 0.00", "Cl2 -1.82 -1.04 0.67", "Cl3 0.86 0.49 1.80", "Ru4 -0.39 1.38 -1.82", "Ru5 -7.11 -1.00 -1.90", "Ru6 -1.77 -1.02 -1.85", "H -0.42 2.85 -0.78", "H -8.54 -1.78 -0.79", "Ru 0.99 -1.03 -1.82", "Ru -5.77 -0.22 -3.95", "Ru -7.13 -2.56 -3.96", "Ru -3.08 -0.22 -3.94", "Ru -8.47 -0.22 -3.96", "Ru -1.73 -2.56 -3.94", "Ru -1.74 2.12 -3.97", "Ru 0.97 2.11 -3.96", "Ru -0.38 -0.22 -3.96", "Ru -4.46 -1.00 -1.92", "Ru -1.75 3.70 -1.89", "Ru 0.97 3.69 -1.89", "Ru -5.78 -3.33 -1.91", "Ru -5.79 1.33 -1.91", "Ru -3.10 -3.36 -1.92", "Ru -8.45 1.35 -1.90", "Ru -8.46 -3.36 -1.89", "Ru -3.11 1.35 -1.91", "Ru -0.39 -3.37 -1.91"]}, "run_times": ["the ground state of a slab in VASP, in PBEsol and then RPBE and then r²SCAN (69 atoms): 899 s on 16 vCPUs (Intel Xeon).", "a core hole of a slab in VASP, in PBEsol and then RPBE and then r²SCAN, 6 runs (69 atoms): 1,145 to 2,427 s each on 16 vCPUs (AMD EPYC, Intel Xeon)."]}